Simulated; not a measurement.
{"formula": "RbH5", "space_group": "C2/m", "property": "orbital make-up of the electronic states", "method": {"name": "r²SCAN, with Löwdin's projections of the states", "program": "our DFT code", "known_error": "In our tests on 61 crystals, our DFT code and VASP agreed within 0.05 eV on a centre and 1 point on a share nine times in ten, but another choice of orbitals often changes a share by 10 to 60% of itself, and typically moves a centre by 0.1 eV, or by 0.3 for an early metal's d and 0.7 for a metal's p."}, "notes": ["Our DFT code projects the states on free atoms' orbitals, made orthogonal by Löwdin's method, and our own script averages over energy, so counts and shares are approximate.", "A shell's centre is the mean energy of the middle 80% of its filled states, over all its element's atoms, and its marks are the means around their 10% and 90% points. Its count includes its share of the bonds, so a formally empty shell has one too.", "Energies are from the valence-band top, and states are counted down to −12 eV, or −17 for Rb 4p. A shell may have gaps between its marks, so its centre is a mean and needn't be a level. Weight in a distant band can pull a mark far out, and the centre too.", "The shares of the highest filled and the lowest empty state are means over any states that are degenerate with them. Those within 0.3 eV can differ, since a flatter band nearby can outweigh that state.", "These states are calculated without spin–orbit coupling, which would split Rb 4p.", "The remaining notes are on the crystal's structure and ground state.", "The gap in r²SCAN is typically 20 to 30% too narrow, by our tests."], "caution": "Some of these results are doubtful; see the notes after them.", "values": {"filled_shells": {"Rb 4p": {"electrons_per_atom": 6.0, "centre_eV": -11.61, "lower_mark_eV": -11.8, "upper_mark_eV": -11.2}, "H 1s": {"electrons_per_atom": 1.1, "centre_eV": -5.51, "lower_mark_eV": -8.1, "upper_mark_eV": -0.7}}, "shares_within_0.3_eV_of_the_valence_band_top_percent": {"H 1s": 87, "the rest": 13}, "shares_within_0.3_eV_of_the_conduction_band_bottom_percent": {"H 1s": 44, "the rest": 56}, "shares_of_the_highest_filled_state_percent": {"H 1s": 83, "the rest": 17}, "shares_of_the_lowest_empty_state_percent": {"H 1s": 45, "the rest": 55}}, "structure": {"cell": {"a": 7.776, "b": 5.054, "c": 4.887, "beta": 126.65}, "sites": [["Rb", "2a", 0, 0, 0], ["H", "2d", 0, 0.5, 0.5], ["H", "4i", 0.2726, 0, 0.7471], ["H", "4i", 0.3423, 0, 0.684]], "relaxed_in": "r²SCAN", "starting_structure": "a calculated one from the Alexandria database"}, "ground_state": {"method": "r²SCAN", "program": "our DFT code", "energy_above_hull_meV_per_atom": 57, "magnetic_order": "none"}, "notes_on_the_results": {"notes": ["The highest energy at which Rb 4p holds most of the states is −11.42 eV, and the next band begins 3.00 eV above that.", "The rest of the states lies in shells that aren't named, such as most elements' outer s, or in no orbital, as between the atoms. At the conduction-band bottom it is so large that the named shells are a poor description. Most metals' empty p shells aren't projected on, so their neighbours' counts and shares take in part of that weight."]}, "run_times": {"this_property": ["Our DFT code, r²SCAN single point with density of states (6 atoms, 7×7×7 k-mesh, 16×16×16 k-mesh for the density of states): 6 s on 16 vCPUs (Intel Xeon)."]}}